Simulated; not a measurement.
{"formula": "Cr2P5O16", "space_group": "P2/c", "property": "orbital make-up of the electronic states", "method": {"name": "r²SCAN+U (U = 1 eV on Cr), with Löwdin's projections of the states", "program": "our DFT code", "known_error": "In our tests on eleven compounds of Cr to Ni, VASP's U, which acts on other orbitals than our DFT code's, gave the d states 1 to 9 points more of the valence edge, in one made the lowest empty state another band's, and moved the d states' centre up by up to 0.4 eV and the anion's p down by up to 0.6 in the five where those were compared, while another choice of orbitals often changes a share by 10 to 60% of itself."}, "notes": ["Our DFT code projects the states on free atoms' orbitals, made orthogonal by Löwdin's method, and our own script averages over energy, so counts and shares are approximate.", "A shell's centre is the mean energy of the middle 80% of its filled states, over all its element's atoms, and its marks are the means around their 10% and 90% points. Its count includes its share of the bonds, so a formally empty shell has one too.", "What a shell has below the lowest energy that is counted, as in the 2s bands of N, O and F, is left out, so its count can be short.", "Energies are from the valence-band top, and states are counted down to −12 eV. A shell may have gaps between its marks, so its centre is a mean and needn't be a level. Weight in a distant band can pull a mark far out, and the centre too.", "The U lowers the filled states of the shell that it acts on and raises the empty ones, so these figures depend on its size.", "The shares of the highest filled and the lowest empty state are means over any states that are degenerate with them. Those within 0.3 eV can differ, since a flatter band nearby can outweigh that state.", "The rest of the states lies in shells that aren't named, such as most elements' outer s, or in no orbital, as between the atoms. Most metals' empty p shells aren't projected on, so their neighbours' counts and shares take in part of that weight.", "The remaining notes are on the crystal's structure and ground state.", "In our tests on oxides, the gap in r²SCAN with a U missed measured ones by 0.5 eV on average, and was about as often too wide as too narrow.", "r²SCAN+U can choose the wrong magnetic order, or give one to a crystal that really has none."], "caution": "The crystal's structure or ground state is in some doubt; see the notes after the results.", "structure": {"cell": {"a": 4.975, "b": 6.661, "c": 18.643, "beta": 90.76}, "sites": [["Cr", "4g", 0.2454, 0.1815, 0.4072], ["P", "2e", 0, 0.261, 0.25], ["P", "4g", 0.2444, 0.1248, 0.5764], ["P", "4g", 0.2643, 0.4605, 0.1309], ["O", "4g", 0.0454, 0.0502, 0.9294], ["O", "4g", 0.0671, 0.3585, 0.0821], ["O", "4g", 0.1482, 0.1427, 0.3056], ["O", "4g", 0.2046, 0.4107, 0.213], ["O", "4g", 0.2229, 0.3061, 0.633], ["O", "4g", 0.336, 0.2152, 0.5063], ["O", "4g", 0.4342, 0.0227, 0.111], ["O", "4g", 0.4429, 0.4216, 0.3816]], "relaxed_in": "r²SCAN+U (U = 1 eV on Cr)", "starting_structure": "a calculated one from the Materials Project"}, "values": {"filled_shells": {"Cr 3d": {"electrons_per_atom": 3.9, "centre_eV": -2.78, "lower_mark_eV": -6.5, "upper_mark_eV": -0.2}, "P 3p": {"electrons_per_atom": 1.0, "centre_eV": -6.18, "lower_mark_eV": -9.8, "upper_mark_eV": -2.6}, "O 2p": {"electrons_per_atom": 4.9, "centre_eV": -3.75, "lower_mark_eV": -7.5, "upper_mark_eV": -1.3}}, "shares_within_0.3_eV_of_the_valence_band_top_percent": {"Cr 3d": 50, "O 2p": 45, "P 3p": 1, "the rest": 4}, "shares_within_0.3_eV_of_the_conduction_band_bottom_percent": {"Cr 3d": 51, "O 2p": 44, "P 3p": 1, "the rest": 4}, "shares_of_the_highest_filled_state_percent": {"Cr 3d": 48, "O 2p": 48, "P 3p": 1, "the rest": 4}, "shares_of_the_lowest_empty_state_percent": {"Cr 3d": 50, "O 2p": 45, "P 3p": 1, "the rest": 4}, "other_spins_edge_below_the_valence_band_top_eV": 0.99, "other_spins_edge_above_the_conduction_band_bottom_eV": 3.35, "top_and_bottom_have_opposite_spins": false}, "ground_state": {"method": "r²SCAN+U", "program": "our DFT code", "energy_above_hull_meV_per_atom": 9, "magnetic_order": "ferromagnetic", "kind_of_order_is_decided_in_this_method": false}, "notes_on_the_results": {"notes": ["The remaining notes are on the crystal's structure and ground state.", "The magnetic order is undecided, since the lowest states are too close to rank with confidence.", "The electrons with a U may settle in several states, and this is the lowest that a search found in this cell."]}, "run_times": {"this_property": ["Our DFT code, r²SCAN+U single point with density of states (46 atoms, 90 k-points, 297-point k-mesh for the density of states, spin-polarised): 7.8 min on 16 vCPUs (AMD EPYC)."]}}